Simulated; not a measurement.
{"formula": "Bi2TeSe2", "space_group": "R3m", "property": "shifts of the vibrations at Γ with pressure", "method": {"name": "harmonic modes at Γ, from force constants by displacements in r²SCAN+rVV10, in cells with 2% less and more volume, with the shape and atoms relaxed", "program": "The DFT code, with our own scripts for the modes and their slopes", "known_error": "In our tests on 14 insulators without moments, half of 62 measured slopes, all under 10 cm⁻¹ per GPa, were met within 0.4, and nine in ten within 1.1."}, "notes": ["A Grüneisen parameter is −d ln ν/d ln V, and a slope is that times the frequency over the bulk modulus, both at zero pressure and 0 K.", "Under 50 cm⁻¹ neither a Grüneisen parameter nor a slope counts as a value, since a small error in the forces can change them much.", "In our tests, two codes' Grüneisen parameters differed by up to 0.15 for lines above 170 cm⁻¹, and mostly by up to 0.4 for those from 90 to 150, and none under 90 was compared. For a line near 90 cm⁻¹ that pressure softens fast, they were −5.9 and −4.4.", "Polar modes are taken at their transverse frequencies.", "The vibrations are calculated without spin–orbit coupling, which can shift them with such heavy atoms.", "The remaining notes are on the crystal's structure and ground state.", "The ground state's two gaps alone don't show whether spin–orbit coupling has inverted the bands.", "Without spin–orbit coupling, the gap in r²SCAN+rVV10 of a compound of Pb, Bi or Po can be far wider than the real one, as it is in PbTe and Bi₂Te₃.", "With spin–orbit coupling a gap in r²SCAN+rVV10 is usually too narrow, unless the bands are inverted, so it needn't be nearer the real one than the gap without."], "caution": "The crystal's structure or ground state is in some doubt; see the notes after the results.", "values": {"highest_mode_slope_cm-1_per_GPa": 2.5, "highest_mode_gruneisen_parameter": 0.4, "least_gruneisen_parameter_of_modes_from_50_cm-1": 0.2, "modes": [{"frequency_cm-1": 38, "symmetry": "E", "allowed_in": "Raman and infrared", "gruneisen_parameter": null, "slope_cm-1_per_GPa": null, "kinetic_energy_and_motion": "Bi 79%"}, {"frequency_cm-1": 67, "symmetry": "A1", "allowed_in": "Raman and infrared", "gruneisen_parameter": 1.6, "slope_cm-1_per_GPa": 3.6, "kinetic_energy_and_motion": "Bi 61%, Te 22%, Se 18%"}, {"frequency_cm-1": 75, "symmetry": "E", "allowed_in": "Raman and infrared", "gruneisen_parameter": 1.8, "slope_cm-1_per_GPa": 4.6, "kinetic_energy_and_motion": "Se 56%, Bi 36%; stretches Bi–Se"}, {"frequency_cm-1": 117, "symmetry": "E", "allowed_in": "Raman and infrared", "gruneisen_parameter": 0.8, "slope_cm-1_per_GPa": 3.1, "kinetic_energy_and_motion": "Te 60%, Se 20%, Bi 20%; stretches Bi–Te"}, {"frequency_cm-1": 134, "symmetry": "E", "allowed_in": "Raman and infrared", "gruneisen_parameter": 0.7, "slope_cm-1_per_GPa": 3.2, "kinetic_energy_and_motion": "Se 94%; stretches Bi–Se"}, {"frequency_cm-1": 142, "symmetry": "A1", "allowed_in": "Raman and infrared", "gruneisen_parameter": 0.2, "slope_cm-1_per_GPa": 1.1, "kinetic_energy_and_motion": "Se 86%; stretches Bi–Se"}, {"frequency_cm-1": 155, "symmetry": "A1", "allowed_in": "Raman and infrared", "gruneisen_parameter": 0.3, "slope_cm-1_per_GPa": 1.4, "kinetic_energy_and_motion": "Te 42%, Bi 39%, Se 19%; stretches Bi–Te and Bi–Se"}, {"frequency_cm-1": 169, "symmetry": "A1", "allowed_in": "Raman and infrared", "gruneisen_parameter": 0.4, "slope_cm-1_per_GPa": 2.5, "kinetic_energy_and_motion": "Se 54%, Bi 33%"}], "bulk_modulus_GPa": 30, "percent_change_of_axes_for_1_percent_of_volume": {"a": 0.16, "c": 0.68}}, "structure": {"cell": {"a": 4.223, "c": 30.063}, "sites": [["Bi", "3a", 0, 0, 0], ["Bi", "3a", 0, 0, 0.2074], ["Te", "3a", 0, 0, 0.3927], ["Se", "3a", 0, 0, 0.6028], ["Se", "3a", 0, 0, 0.8235]], "relaxed_in": "r²SCAN+rVV10", "starting_structure": "a calculated one from the Materials Project"}, "ground_state": {"method": "r²SCAN+rVV10", "program": "dft", "energy_above_hull_meV_per_atom": 1, "magnetic_order": "none"}, "notes_on_the_results": {"notes": ["A separate calculation of its harmonic spectrum, by frozen waves, found no imaginary mode at its own wavevectors.", "The remaining notes are on the crystal's structure and ground state.", "Learned potentials relaxed some other structures of this formula and put them higher, and DFT didn't calculate them, so one may still be lower."]}, "run_times": {"this_property": ["r²SCAN+rVV10 relaxation in a fixed cell, 5 runs (5 atoms, 338 k-points): from 6 s (1 step) to 16 s (4 steps) on 16 vCPUs (AMD EPYC), summing to 55 s.", "r²SCAN+rVV10 finite-difference Γ-point phonons with their ground state, 4 runs (5 atoms): from 57 s (338 k-points) to 2.2 min (1,058 k-points) on 16 vCPUs, summing to 6.5 min.", "Together these used 2.0 vCPU-hours."]}}